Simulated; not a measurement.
{"formula": "MnB4", "space_group": "P2_1/c", "property": "relaxed structure and ground state", "method": {"name": "rVV10", "program": "VASP 6.6.1", "in_general": "The crystal is relaxed with density functional theory in VASP, a plane-wave PAW code, using rVV10, a nonlocal van der Waals functional, with spin. DFT starts from a learned potential's guess (PET-MAD or PET-OMat) where that lies near the starting structure, and from the starting structure too where the guess goes far. A few collinear magnetic orders are tried wherever a moment survives, and the relaxation keeps the starting symmetry unless such an order lowers it. All this is at 0 K, for perfectly ordered crystals, without zero-point energy, spin–orbit coupling or a Hubbard U. VASP gives the energies, forces and stresses, and our own optimiser moves the atoms and the cell, with the stress corrected for the finite cutoff."}, "values": {"volume_Å3_per_atom": 7.29, "density_g_per_cm3": 4.47, "formation_energy_eV_per_atom": -0.25, "band_gap_eV": 0.0, "magnetic_order": "none"}, "structure": {"cell": {"a": 5.463, "b": 5.36, "c": 5.494, "beta": 114.99}, "sites": [["Mn", "4e", 0.2294, 0.0005, 0.2235], ["B", "4e", 0.136, 0.6862, 0.362], ["B", "4e", 0.1708, 0.1307, 0.825], ["B", "4e", 0.3369, 0.6306, 0.1588], ["B", "4e", 0.3698, 0.1802, 0.6267]], "relaxed_in": "rVV10", "starting_structure": "a calculated one from the Materials Project", "before_relaxation": {"space_group": "P2_1/c", "cell": {"a": 5.422, "b": 5.327, "c": 5.455, "beta": 114.82}, "sites": [["Mn", "4e", 0.2287, 0.0006, 0.2223], ["B", "4e", 0.1352, 0.6871, 0.362], ["B", "4e", 0.1707, 0.1299, 0.8244], ["B", "4e", 0.3367, 0.6293, 0.1582], ["B", "4e", 0.3706, 0.1814, 0.6255]]}}, "notes_on_the_results": {"notes": ["Relaxed MnB₄: space group P2_1/c, 20 atoms in the primitive cell, 7.29 Å³ per atom, 4.47 g/cm³", "Neighbours: Mn has 12 B at 2.00 to 2.32 Å and 1 Mn at 2.67 Å. B1 has 4 B at 1.73 to 1.89 Å and 3 Mn (1 at 2.00, 1 at 2.09 and 1 at 2.10 Å). B2 has 5 B (4 at 1.73 to 1.85 and 1 at 2.08 Å) and 3 Mn (1 at 2.11, 1 at 2.19 and 1 at 2.20 Å). B3 has 5 B at 1.69 to 2.08 Å and 3 Mn (1 at 2.14, 1 at 2.29 and 1 at 2.32 Å). B4 has 4 B (1 at 1.69, 1 at 1.84 and 2 at 1.85 Å) and 3 Mn (1 at 2.04, 1 at 2.21 and 1 at 2.23 Å).", "DFT ends in this structure both from the starting structure and from a learned potential's guess.", "Formation energy: −0.250 eV per atom, from antiferromagnetic γ-Mn (space group I4/mmm, not its usual form) and α-rhombohedral B (space group R-3m).", "Magnetism: no moments. No lower state came from starting with parallel or opposed spins.", "Band gap (rVV10): none, as the valence and conduction bands overlap, by at least 0.06 eV. The density of states at the Fermi level, averaged over about 0.1 eV, is 0.04 per eV per atom."]}, "run_times": {"this_calculation": ["VASP, rVV10 single point, 19 runs: from 46 s (20 atoms, 32 k-points, spin-polarised, light settings) to 7.9 min (40 atoms, 75 k-points, spin-polarised, light settings) on 32 vCPUs (AMD EPYC), summing to 64 min.", "The learned potential PET-OMat, finite-difference Hessian to precondition DFT's relaxation, 2 runs (20 atoms): 10 to 12 s each on 4 vCPUs (AMD EPYC).", "VASP, rVV10 relaxation, 2 runs (20 atoms): 2.2 min (56 k-points, 4 steps) and 4.6 min (128 k-points, 6 steps) on 32 vCPUs (AMD EPYC).", "VASP, rVV10 single point with band energies (20 atoms, 300 k-points, bands at 1,051 k-points): 9.2 min on 32 vCPUs (AMD EPYC).", "Together these used 43 vCPU-hours."]}}